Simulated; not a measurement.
{"formula": "ZrBr3", "space_group": "P6_3/mcm", "property": "electric field gradients and quadrupole couplings", "method": {"name": "r²SCAN+rVV10", "program": "dft", "known_error": "In our tests on 74 crystals, none a known magnet or with a U, 83 quadrupole couplings lay typically 10% from the measured ones, but small ones can be far off, and in four salts with nearly degenerate d orbitals Fe's Mössbauer splittings were mostly 1.6 to 3 times too large."}, "notes": ["The gradients are for atoms at rest. Vzz is the tensor's principal value of largest size. A coupling is the size of eQVzz/h, for the isotope's tabulated quadrupole moment Q (Stone, IAEA, INDC(NDS)-0833, 2021).", "The gradients are those of the magnetic state, whose order, uneven filling of the orbitals or slight distortion can give a site a gradient or an asymmetry that the structure's symmetry forbids. Where it makes a site's atoms differ, the largest is given. An NQR line leaves out the hyperfine field of that order, which would split it.", "The remaining notes are on the crystal's structure and ground state.", "r²SCAN+rVV10 can choose the wrong magnetic order, or give one to a crystal that really has none."], "caution": "The crystal's structure or ground state is in some doubt; see the notes after the results.", "values": {"sites": {"Zr": {"Vzz_1e21_V_per_m2": -12.5, "asymmetry": 0.0, "isotope": "91Zr", "quadrupole_coupling_size_MHz": 53.2, "highest_NQR_line_MHz": 16.0}, "Br": {"Vzz_1e21_V_per_m2": -10.1, "asymmetry": 0.75, "Vzz_axis": "at right angles to c", "isotope": "79Br", "quadrupole_coupling_size_MHz": 75.3, "highest_NQR_line_MHz": 41.0}}}, "structure": {"cell": {"a": 6.748, "c": 6.211}, "sites": [["Zr", "2b", 0, 0, 0], ["Br", "6g", 0.3267, 0, 0.25]], "relaxed_in": "r²SCAN+rVV10", "starting_structure": "a calculated one from the Materials Project"}, "ground_state": {"method": "r²SCAN+rVV10", "program": "dft", "energy_above_hull_meV_per_atom": 0, "magnetic_order": "antiferromagnetic"}, "notes_on_the_results": {"notes": ["By Löwdin's projections, Br's p orbital along the axis of Vzz holds 1.84 electrons, and the two across it 1.74 each on average. These counts move charge from anions to cations, so they compare only between sites with like neighbours, and to about 0.03 electron. In our tests an imbalance of under 0.2 electron followed the gradient poorly.", "The remaining notes are on the crystal's structure and ground state.", "In r²SCAN+rVV10, a gap as narrow as this crystal's is often half the real one, or less."]}, "run_times": {"this_property": ["r²SCAN+rVV10 single point with electric field gradients (16 atoms, 256 k-points, spin-polarised): 33 s on 16 vCPUs (AMD EPYC).", "r²SCAN+rVV10 single point (16 atoms, 256 k-points, spin-polarised): 52 s on 16 vCPUs (AMD EPYC).", "Together these used 23 vCPU-minutes."]}}